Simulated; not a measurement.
{"series": "Ions by the loss of PF3 from W(PF3)ₙ, in the gas", "what_changes": "the number of PF3 ligands, n", "about": "These values are gathered from the members' own records, and the series may have further members that aren't given here. A pair of members is compared in the methods that have both. The methods disagree on it if two put it in opposite orders, each by more than any stated margin, and it's otherwise too close to tell if one is within that margin. Signs are counted likewise. A percentage is null where the mean size is within the margin. Agreement between methods doesn't show that they're right.", "quantities": [{"quantity": "the threshold at 0 K of dissociative attachment, with the electron on what is lost, in eV", "methods_and_checks": ["A threshold is the least energy that an electron has to bring for the parts at rest, with no barrier or resonance calculated, and a negative one means that the step gives out energy. Single points in PySCF, in a triple-zeta basis with diffuse functions (quadruple zeta for CCSD(T)), on ωB97X-D3(BJ) structures, with a shared spin–orbit shift and, unless the value is vertical, zero-point energy. A member may never have been made. Each ion has the lowest form that any start reached. Other isomers weren't searched for, and may lie lower. Thresholds of attachment aren't checked against measurements."], "members": [{"member": "e⁻ + W(PF3) → W + PF3⁻", "note": "The methods disagree on the spin of W(PF3): the septet is lower in ωB97M-V, by up to 0.08 eV. The relaxed W(PF3) is taken as the quintet in every method. The spin–orbit shift, which is only rough for a transition metal's ions, is 0.41 eV for this value. Its own record has more doubts.", "ωB97M-V": 1.15, "PBE0-D3(BJ)": 1.22, "r²SCAN-D4": 1.25, "B2GP-PLYP-D3(BJ)": 1.5, "CCSD(T)": 1.31}, {"member": "e⁻ + W(PF3)2 → W(PF3) + PF3⁻", "note": "The methods disagree on the spin of W(PF3): the septet is lower in ωB97M-V, by up to 0.08 eV. The relaxed W(PF3) is taken as the quintet in every method. The triplet of W(PF3) lies too close to its quintet to be sure of its spin.", "ωB97M-V": 2.03, "PBE0-D3(BJ)": 1.95, "r²SCAN-D4": 1.98, "B2GP-PLYP-D3(BJ)": 2.38}, {"member": "e⁻ + W(PF3)3 → W(PF3)2 + PF3⁻", "ωB97M-V": 3.09, "PBE0-D3(BJ)": 3.19, "r²SCAN-D4": 3.17, "B2GP-PLYP-D3(BJ)": 3.53}, {"member": "e⁻ + W(PF3)4 → W(PF3)3 + PF3⁻", "ωB97M-V": 2.13, "PBE0-D3(BJ)": 2.11, "r²SCAN-D4": 2.08, "B2GP-PLYP-D3(BJ)": 2.29}], "agreement": {"margin": 0.05, "all methods": {"on_each_member's_sign": {"agree": 4, "disagree": 0}, "on_each_pair's_order": {"agree": 5, "disagree": 1}}, "PBE0-D3(BJ) against ωB97M-V": {"on_each_member's_sign": {"agree": 4, "disagree": 0}, "on_each_pair's_order": {"agree": 6, "disagree": 0}, "mean_difference": 0.0175, "mean_absolute_difference_as_percent_of_the_mean_size": 3.2, "mean_absolute_difference_in_changes_between_members_as_percent_of_their_mean_size": 10.6}, "r²SCAN-D4 against ωB97M-V": {"on_each_member's_sign": {"agree": 4, "disagree": 0}, "on_each_pair's_order": {"agree": 6, "disagree": 0}, "mean_difference": 0.02, "mean_absolute_difference_as_percent_of_the_mean_size": 3.3, "mean_absolute_difference_in_changes_between_members_as_percent_of_their_mean_size": 9.8}, "B2GP-PLYP-D3(BJ) against ωB97M-V": {"on_each_member's_sign": {"agree": 4, "disagree": 0}, "on_each_pair's_order": {"agree": 5, "disagree": 1}, "mean_difference": 0.325, "mean_absolute_difference_as_percent_of_the_mean_size": 15.5, "mean_absolute_difference_in_changes_between_members_as_percent_of_their_mean_size": 14.2}}}, {"quantity": "the threshold at 0 K of dissociative ionisation, in eV", "methods_and_checks": ["A threshold is the least energy that an electron has to bring for the parts at rest, with no barrier or resonance calculated, and a negative one means that the step gives out energy. Single points in PySCF, in a triple-zeta basis with diffuse functions (quadruple zeta for CCSD(T)), on ωB97X-D3(BJ) structures, with a shared spin–orbit shift and, unless the value is vertical, zero-point energy. A member may never have been made. Each ion has the lowest form that any start reached. Other isomers weren't searched for, and may lie lower. The check that follows covers only the members that are marked as within it. On 16 measured thresholds of dissociative ionisation (of halomethanes, three hydrides and three carbonyls), ωB97M-V is off by a mean of 0.25 eV (2.1%), which passes the limit of 3% that was set beforehand, as do its trends."], "members": [{"member": "e⁻ + W(PF3) → W⁺ + PF3 + 2 e⁻", "note": "The methods disagree on the spin of W(PF3): the septet is lower in ωB97M-V, by up to 0.08 eV. The relaxed W(PF3) is taken as the quintet in every method. The triplet of W(PF3) lies too close to its quintet to be sure of its spin.", "ωB97M-V": 8.36, "PBE0-D3(BJ)": 8.83, "r²SCAN-D4": 9.0, "B2GP-PLYP-D3(BJ)": 8.68, "CCSD(T)": 8.5}, {"member": "e⁻ + W(PF3)2 → W(PF3)⁺ + PF3 + 2 e⁻", "ωB97M-V": 8.36, "PBE0-D3(BJ)": 8.62, "r²SCAN-D4": 8.77, "B2GP-PLYP-D3(BJ)": 8.89}, {"member": "e⁻ + W(PF3)3 → W(PF3)2⁺ + PF3 + 2 e⁻", "note": "ωB97M-V lies 0.33 eV outside the other functionals' range for this value, so the main value is unsure. In smaller compounds of transition metals where it did so, CCSD(T) usually lay towards the others. The sextet of W(PF3)2⁺ lies too close to its quartet to be sure of its spin.", "ωB97M-V": 9.73, "PBE0-D3(BJ)": 10.06, "r²SCAN-D4": 10.14, "B2GP-PLYP-D3(BJ)": 10.43}, {"member": "e⁻ + W(PF3)4 → W(PF3)3⁺ + PF3 + 2 e⁻", "ωB97M-V": 9.74, "PBE0-D3(BJ)": 10.04, "r²SCAN-D4": 10.03, "B2GP-PLYP-D3(BJ)": 10.25}], "agreement": {"margin": 0.05, "all methods": {"on_each_member's_sign": {"agree": 4, "disagree": 0}, "on_each_pair's_order": {"agree": 4, "disagree": 1, "too_close_to_tell": 1}}, "PBE0-D3(BJ) against ωB97M-V": {"on_each_member's_sign": {"agree": 4, "disagree": 0}, "on_each_pair's_order": {"agree": 4, "disagree": 0, "too_close_to_tell": 2}, "mean_difference": 0.34, "mean_absolute_difference_as_percent_of_the_mean_size": 3.8, "mean_absolute_difference_in_changes_between_members_as_percent_of_their_mean_size": 12.0}, "r²SCAN-D4 against ωB97M-V": {"on_each_member's_sign": {"agree": 4, "disagree": 0}, "on_each_pair's_order": {"agree": 4, "disagree": 0, "too_close_to_tell": 2}, "mean_difference": 0.438, "mean_absolute_difference_as_percent_of_the_mean_size": 4.8, "mean_absolute_difference_in_changes_between_members_as_percent_of_their_mean_size": 19.1}, "B2GP-PLYP-D3(BJ) against ωB97M-V": {"on_each_member's_sign": {"agree": 4, "disagree": 0}, "on_each_pair's_order": {"agree": 4, "disagree": 0, "too_close_to_tell": 2}, "mean_difference": 0.515, "mean_absolute_difference_as_percent_of_the_mean_size": 5.7, "mean_absolute_difference_in_changes_between_members_as_percent_of_their_mean_size": 21.1}}}, {"quantity": "the threshold at 0 K of dissociative attachment, with the electron on what remains, in eV", "methods_and_checks": ["A threshold is the least energy that an electron has to bring for the parts at rest, with no barrier or resonance calculated, and a negative one means that the step gives out energy. Single points in PySCF, in a triple-zeta basis with diffuse functions (quadruple zeta for CCSD(T)), on ωB97X-D3(BJ) structures, with a shared spin–orbit shift and, unless the value is vertical, zero-point energy. A member may never have been made. Each ion has the lowest form that any start reached. Other isomers weren't searched for, and may lie lower. Thresholds of attachment aren't checked against measurements."], "members": [{"member": "e⁻ + W(PF3) → W⁻ + PF3", "note": "The methods disagree on the spin of W(PF3): the septet is lower in ωB97M-V, by up to 0.08 eV. The relaxed W(PF3) is taken as the quintet in every method. The spin–orbit shift, which is only rough for a transition metal's ions, is 0.39 eV for this value. Its own record has more doubts.", "ωB97M-V": -0.27, "PBE0-D3(BJ)": 0.25, "r²SCAN-D4": 0.39, "B2GP-PLYP-D3(BJ)": 0.15, "CCSD(T)": -0.23}, {"member": "e⁻ + W(PF3)2 → W(PF3)⁻ + PF3", "note": "The methods disagree on the spin of W(PF3)⁻: the quartet is lower in PBE0-D3(BJ), by up to 0.03 eV. The relaxed W(PF3)⁻ is taken as the doublet in every method. In the reference determinant of B2GP-PLYP-D3(BJ), W(PF3)⁻ is a mixture of spins (⟨S²⟩ is 1.01, against 0.75 for a pure doublet), which makes B2GP-PLYP-D3(BJ) less sure.", "ωB97M-V": 0.09, "PBE0-D3(BJ)": 0.46, "r²SCAN-D4": 0.49, "B2GP-PLYP-D3(BJ)": 0.32}, {"member": "e⁻ + W(PF3)3 → W(PF3)2⁻ + PF3", "ωB97M-V": 0.76, "PBE0-D3(BJ)": 0.92, "r²SCAN-D4": 0.88, "B2GP-PLYP-D3(BJ)": 1.03}, {"member": "e⁻ + W(PF3)4 → W(PF3)3⁻ + PF3", "ωB97M-V": -0.43, "PBE0-D3(BJ)": -0.37, "r²SCAN-D4": -0.41, "B2GP-PLYP-D3(BJ)": -0.35}], "agreement": {"margin": 0.05, "all methods": {"on_each_member's_sign": {"agree": 3, "disagree": 1}, "on_each_pair's_order": {"agree": 6, "disagree": 0}}, "PBE0-D3(BJ) against ωB97M-V": {"on_each_member's_sign": {"agree": 3, "disagree": 1}, "on_each_pair's_order": {"agree": 6, "disagree": 0}, "mean_difference": 0.278, "mean_absolute_difference_as_percent_of_the_mean_size": 71.6, "mean_absolute_difference_in_changes_between_members_as_percent_of_their_mean_size": 40.5}, "r²SCAN-D4 against ωB97M-V": {"on_each_member's_sign": {"agree": 3, "disagree": 1}, "on_each_pair's_order": {"agree": 6, "disagree": 0}, "mean_difference": 0.3, "mean_absolute_difference_as_percent_of_the_mean_size": 77.4, "mean_absolute_difference_in_changes_between_members_as_percent_of_their_mean_size": 56.0}, "B2GP-PLYP-D3(BJ) against ωB97M-V": {"on_each_member's_sign": {"agree": 3, "disagree": 1}, "on_each_pair's_order": {"agree": 6, "disagree": 0}, "mean_difference": 0.25, "mean_absolute_difference_as_percent_of_the_mean_size": 64.5, "mean_absolute_difference_in_changes_between_members_as_percent_of_their_mean_size": 27.0}}}]}